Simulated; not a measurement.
{"formula": "Sr2Fe(BO3)2", "space_group": "C2/m", "property": "band gap and magnetic moments under pressure", "method": {"name": "r²SCAN+U (U = 2.5 eV on Fe), from cells of slightly less and more volume with the shape and atoms relaxed, at 0 K", "program": "dft", "known_error": "In our tests of r²SCAN on nine mostly stiff crystals without moments, the gap's dE/d ln V was on average 1.0 eV from the measured one and its dE/dP 7 meV per GPa, though a soft crystal's error per GPa can be many times that, and those tests say nothing of a magnet's slopes."}, "notes": ["The remaining notes are on the crystal's structure and ground state.", "In our tests on oxides, the gap in r²SCAN with a U missed measured ones by 0.5 eV on average, and was about as often too wide as too narrow.", "r²SCAN+U can choose the wrong magnetic order, or give one to a crystal that really has none."], "caution": "Some of these results are doubtful; see the notes after them.", "structure": {"cell": {"a": 9.216, "b": 5.114, "c": 6.188, "beta": 118.74}, "sites": [["Sr", "4i", 0.2085, 0, 0.69], ["Fe", "2a", 0, 0, 0], ["B", "4i", 0.4449, 0, 0.2406], ["O", "4i", 0.2786, 0, 0.161], ["O", "8j", 0.0319, 0.2678, 0.2785]], "relaxed_in": "r²SCAN+U (U = 2.5 eV on Fe)", "starting_structure": "a calculated one from the Alexandria database"}, "values": {"gap_slope_with_pressure_meV_per_GPa": null, "gap_slope_with_log_volume_eV": null, "least_direct_gap_slope_with_log_volume_eV": null, "log_moment_slope_with_log_volume": null, "hydrostatic_bulk_modulus_GPa": null}, "ground_state": {"method": "r²SCAN+U", "program": "dft", "energy_above_hull_meV_per_atom": 0, "band_gap_eV": 3.04, "magnetic_order": "antiferromagnetic"}, "notes_on_the_results": {"notes": ["Under pressure the cell's shape doesn't follow smoothly, so the numbers that follow may be far off, and don't count as results. With 2% less and more volume (steps of 0.02 in ln V), and the shape and atoms relaxed, in the same magnetic order, the pressure changes by +3.12 and −3.61 GPa, which is a bulk modulus of 168 GPa. Each 1% of volume changes a by 0.28%, b by 0.17% and c by 0.45%, and the angles too. With no strain, the r²SCAN+U gap comes out at 3.23 eV when the crystal is relaxed again, and not 3.04, so no slope is given. From the squeezed cell to the stretched one, the conduction bands begin 3.247, 3.234 and 3.241 eV above the top of the valence bands. The integral of the spin density's size, which is 0.36 μB per atom, changes by +0.04% when squeezed and by +0.01% when stretched, so d ln m/d ln V is −0.01.", "Its elastic constants didn't settle whether the structure is mechanically stable, and these results are for it with its symmetry kept.", "The remaining notes are on the crystal's structure and ground state.", "The lowest calculated mixture of competing phases rests on the fitted energy of Fe, with which that metal's compounds are usually off by 0.1 eV for each of its atoms, and seldom by over 0.3. Alloys and other metal-rich compounds of Fe are left out in r²SCAN+U, and one of them might lower the mixture."]}, "run_times": {"this_property": ["r²SCAN+U relaxation in a fixed cell, 11 runs (22 atoms, 144 k-points, spin-polarised): from 2.3 min (6 steps) to 5.1 min (9 steps) on 16 vCPUs (AMD EPYC), summing to 36 min.", "r²SCAN+U single point with band energies, 3 runs (22 atoms, 144 k-points, bands at 83 k-points, spin-polarised): 29 to 49 s each on 16 vCPUs (AMD EPYC), summing to 1.9 min.", "Together these used 10 vCPU-hours."]}}